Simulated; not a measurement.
{"formula": "Ni4Ir3", "space_group": "I4/mmm", "property": "orbital make-up of the electronic states", "method": {"name": "r²SCAN, with Löwdin's projections of the states", "program": "our DFT code", "known_error": "In our tests on 61 crystals, our DFT code and VASP agreed within 0.05 eV on a centre and 1 point on a share nine times in ten, but another choice of orbitals often changes a share by 10 to 60% of itself, and typically moves a centre by 0.1 eV, or by 0.3 for an early metal's d and 0.7 for a metal's p."}, "notes": ["Our DFT code projects the states on free atoms' orbitals, made orthogonal by Löwdin's method, and our own script averages over energy, so counts and shares are approximate.", "A shell's centre is the mean energy of the middle 80% of its filled states, over all its element's atoms, and its marks are the means around their 10% and 90% points. Its count includes its share of the bonds, so a formally empty shell has one too.", "Energies are from the Fermi level, and states are counted down to −12 eV. A shell may have gaps between its marks, so its centre is a mean and needn't be a level. Weight in a distant band can pull a mark far out, and the centre too.", "Densities of states are of both spins, and are converged to about 5%, except beside narrow peaks and in dips. Those at the Fermi level are averaged over about 0.1 eV, so beside a steep edge they take in its tail.", "The rest of the states lies in shells that aren't named, such as most elements' outer s, or in no orbital, as between the atoms. Most metals' empty p shells aren't projected on, so their neighbours' counts and shares take in part of that weight.", "These states are calculated without spin–orbit coupling, which would split Ir 5d.", "The remaining notes are on the crystal's structure and ground state.", "The magnetic orders were compared without spin–orbit coupling, which is strong on Ir, and can change which is lowest.", "r²SCAN can give a metal moments that are too large, or that the real one lacks, and can choose the wrong order."], "caution": "The crystal's structure or ground state is in some doubt; see the notes after the results.", "structure": {"cell": {"a": 2.654, "c": 24.546}, "sites": [["Ni", "4e", 0, 0, 0.1386], ["Ni", "4e", 0, 0, 0.4281], ["Ir", "2a", 0, 0, 0], ["Ir", "4e", 0, 0, 0.2887]], "relaxed_in": "r²SCAN", "starting_structure": "a calculated one from the Alexandria database"}, "values": {"filled_shells": {"Ni 3d": {"electrons_per_atom": 8.7, "centre_eV": -2.26, "lower_mark_eV": -4.3, "upper_mark_eV": -0.7}, "Ir 5d": {"electrons_per_atom": 7.9, "centre_eV": -3.82, "lower_mark_eV": -6.7, "upper_mark_eV": -0.8}}, "states_at_the_fermi_level_per_eV_per_atom": 1.11, "mean_states_per_eV_per_atom_in_ranges_from_the_fermi_level": {"−1.5 to 0 eV": 1.53, "−0.3 to 0 eV": 1.11, "0 to 0.3 eV": 1.16, "0 to 1.5 eV": 0.81}, "shares_at_the_fermi_level_percent": {"Ni 3d": 61, "Ir 5d": 33, "the rest": 6}, "states_at_the_fermi_level_per_eV_per_atom_of_its_element": {"Ni 3d": 1.17, "Ir 5d": 0.86}}, "ground_state": {"method": "r²SCAN", "program": "our DFT code", "energy_above_hull_meV_per_atom": 76, "magnetic_order": "antiferromagnetic", "kind_of_order_is_decided_in_this_method": false}, "notes_on_the_results": {"notes": ["Within 1.5 eV of the Fermi level the density of states, per eV and atom and averaged over about 0.1 eV, is highest (2.19) at −1.40 eV. Within 1.5 eV of the Fermi level it is lowest (0.31) at the upper end of that range.", "The remaining notes are on the crystal's structure and ground state.", "The magnetic order is undecided, since the lowest states are too close to rank with confidence."]}, "run_times": {"this_property": ["Our DFT code, r²SCAN single point with density of states (14 atoms, 507 k-points, 1,875-point k-mesh for the density of states, spin-polarised): 43 s on 16 vCPUs (AMD EPYC)."]}}